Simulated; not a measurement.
{"case": "Zn in place of Ge or Si at the interface of Ge on Si(110)", "method": "The results below are calculated by density functional theory, and not measured. Each follows the name of its functional. The learned potential PET-MAD relaxed 182 starting structures. From its lowest and displacements of the best, r²SCAN in our DFT code (PAW, 500 eV, Gaussian smearing of 0.1 eV) relaxed 21 to 0.02 eV/Å on a shifted 3×3 k-mesh, and gave the listed sites' values on 9×6. The cell keeps the clean superlattice's size. HSE06, also in our DFT code, ran on the whole cell at r²SCAN's structures. Its value is its difference from r²SCAN on 3×3, added to r²SCAN's. Taking that on 2×2 instead moves the energies and shifts that are given by up to 0.01 eV. For 1 of HSE06's sites our DFT code warned that a state with a gap or unpaired electrons might lie lower, which wasn't pursued. Band edges are the bulk crystal's in the same functional, placed in the cell by the potential at its atoms. For the lower density, only each region's lowest site, and any undistorted rival of a distorted one, were relaxed again by r²SCAN in a wider cell, with spin where they had it and values on 4×4. The meshes leave a change of under about 0.03 eV between the densities unresolved. A site has spin only where a moment is given. Nothing has spin–orbit coupling.", "check_against_measurements": "Eight partition energies, of B, P and As between Si or Ge and SiGe and of Be and Zn at junctions on GaAs and InP, were compared with values worked out from measured concentrations, after scaling to the measured alloy where that differed. r²SCAN had the preferred side right in all eight and missed them by 0.05 eV (root mean square), and HSE06 by 0.07 eV, against 0.12 eV for guessing no preference. Arsenic was tested only against Ge, and the values on Si are means over two ordered alloys, of which that with 25% Ge gave P no preference. No measurement tested the segregation energies to the interface itself, the shifts, the offsets, any interstitial, any other dopant or host, or any other sort of junction.", "numerical_checks": "In 13 cases at such junctions, r²SCAN single points in VASP came within 0.02 eV of our DFT code's for one segregation energy each and any shift, and a finer k-mesh moved those by up to 0.02 eV. A longer search found no lower site for that energy. In eight more, with Li, Na, Cu, Br, Tl, Pb, Sc and Cd, r²SCAN in VASP came within 0.03 eV.", "limits": "This is one ordered interface at 0 K, with one dopant atom in each cell. It has no steps, dislocations, vacancies, clusters or second phases, which can dominate a real sample, and nothing tests whether so much of the dopant would dissolve.", "interface": "Calculated figures here are r²SCAN's, unless another method is named. The cell is a coherent (110) superlattice of 27 Å of Si and 29 Å of Ge, in the diamond structure, at r²SCAN's lattice constant of Si (a = 5.444 Å). The Ge is compressed by 4.1% in the plane. In r²SCAN the clean cell has a gap of only 0.04 eV on a k-mesh through Γ, so a small shift of the bands can move charge between the layers. The strained Ge's own valence and conduction bands overlap slightly in r²SCAN. The atoms and the period were relaxed in r²SCAN from the ideal lattice's sites. No intermixed or stepped interface was tried, and there are no dislocations.", "definitions": "The segregation energy is that of the cell with Zn on the lowest site found at the interface, less that with it on the lowest found in one side's interior, both in place of Ge or Si. It is negative where the dopant prefers the interface, which reaches from about 5.0 Å under the boundary to 4.1 Å over it. The boundary is the height at which Si, below, meets Ge. The energies in sites count from that lowest site at the interface. Every cell is neutral and has one dopant, so in an interior too the dopants form a sheet. Its carriers can pass to the other side, 1 to 2 nm away, so that reference isn't a bulk crystal's at a set Fermi level. The shift is the rise that the dopant gives to the bands of Ge against those of Si, from the electrostatic potential at each side's deep atoms, followed along its slope to the boundary. Only one of the cell's two interfaces is doped. An offset is the edge of Ge less that of Si. Zn was also tried as an interstitial, with DFT only where the potential put that near the lowest. Sites that replace different atoms are compared at the chemical potentials that the crystals Si and Ge set.", "dopant_density_in_1e14_per_cm2": 1.59, "segregation_energy_eV": {"from the interior of Si": {"r2SCAN": -0.84, "HSE06": -0.92}, "from the interior of Ge": {"r2SCAN": 0.11, "HSE06": 0.1}}, "band_offset_shift_eV": {"r2SCAN": null, "HSE06": null}, "lowest_site_at_the_interface": {"relaxed_in": "r2SCAN", "place": "the second atomic layer of Ge", "sort": "in place of Ge", "height_over_the_boundary_A": 3.1, "neighbours": "4 Ge at 2.36 to 2.40 Å", "replaces_atom": 91}, "partition_energy_eV": {"inside Ge less inside Si": {"r2SCAN": -0.94, "HSE06": -1.02}}, "band_offsets_eV": {"r2SCAN": {"clean": {"valence": 0.85, "conduction": 0.02}}, "HSE06": {"clean": {"valence": 0.9, "conduction": -0.02}}}, "at_a_lower_density_in_r2SCAN": {"dopant_density_in_1e14_per_cm2": 0.8, "segregation_energy_eV": {"from the interior of Si": -0.89, "from the interior of Ge": 0.1}, "band_offset_shift_eV": null, "neighbours_at_the_interface": "4 Ge at 2.35 to 2.36 Å"}, "sites": [{"relaxed_in": "r2SCAN", "place": "the interior of Si", "sort": "in place of Si", "height_over_the_boundary_A": -14.5, "neighbours": "4 Si at 2.34 to 2.41 Å", "replaces_atom": 37, "counts_as_the_interface": false, "energy_eV": {"r2SCAN": 0.84, "HSE06": 0.92}}, {"relaxed_in": "r2SCAN", "place": "the fifth atomic layer of Si", "sort": "in place of Si", "height_over_the_boundary_A": -8.6, "neighbours": "4 Si at 2.34 to 2.40 Å", "replaces_atom": 55, "counts_as_the_interface": false, "energy_eV": {"r2SCAN": 0.82}}, {"relaxed_in": "r2SCAN", "place": "the third atomic layer of Si", "sort": "in place of Si", "height_over_the_boundary_A": -4.8, "neighbours": "4 Si at 2.34 to 2.39 Å", "replaces_atom": 67, "counts_as_the_interface": true, "energy_eV": {"r2SCAN": 0.75}, "band_offset_shift_eV": {"r2SCAN": null}}, {"relaxed_in": "r2SCAN", "place": "the second atomic layer of Si", "sort": "in place of Si", "height_over_the_boundary_A": -2.9, "neighbours": "4 Si at 2.36 to 2.38 Å", "replaces_atom": 73, "counts_as_the_interface": true, "energy_eV": {"r2SCAN": 0.67}, "band_offset_shift_eV": {"r2SCAN": null}}, {"relaxed_in": "r2SCAN", "place": "the first atomic layer of Si", "sort": "in place of Si", "height_over_the_boundary_A": -1.0, "neighbours": "3 Si at 2.35 to 2.37 Å and 1 Ge at 2.38 Å", "replaces_atom": 79, "counts_as_the_interface": true, "energy_eV": {"r2SCAN": 0.44}, "band_offset_shift_eV": {"r2SCAN": null}}, {"relaxed_in": "r2SCAN", "place": "the first atomic layer of Ge", "sort": "in place of Ge", "height_over_the_boundary_A": 1.0, "neighbours": "1 Si at 2.33 Å and 3 Ge at 2.37 to 2.41 Å", "replaces_atom": 85, "counts_as_the_interface": true, "energy_eV": {"r2SCAN": 0.17}, "band_offset_shift_eV": {"r2SCAN": null}}, {"relaxed_in": "r2SCAN", "place": "the second atomic layer of Ge", "sort": "in place of Ge", "height_over_the_boundary_A": 3.1, "neighbours": "4 Ge at 2.36 to 2.40 Å", "replaces_atom": 91, "counts_as_the_interface": true, "energy_eV": {"r2SCAN": 0.0, "HSE06": 0.0}, "band_offset_shift_eV": {"r2SCAN": null, "HSE06": null}}, {"relaxed_in": "r2SCAN", "place": "the interior of Ge", "sort": "in place of Ge", "height_over_the_boundary_A": 13.3, "neighbours": "4 Ge at 2.36 to 2.38 Å", "replaces_atom": 121, "counts_as_the_interface": false, "energy_eV": {"r2SCAN": -0.11, "HSE06": -0.1}}], "change_in_an_electrons_potential_energy": {"about": "In r²SCAN, with the dopant on that lowest site: the median over the other atoms in slices of 4 Å, against the deep atoms of Si.", "height_over_the_boundary_A": [-25, -21, -17, -13, -10, -6, -2, 2, 6, 10, 14, 18, 23, 27], "eV": [-0.15, -0.1, -0.05, 0.0, 0.06, 0.12, 0.2, 0.2, 0.1, -0.07, -0.16, -0.2, -0.2, -0.18]}, "why_null": ["For r²SCAN's shift, HSE06's shift, the lower density's shift and a shift in sites: the doped cell has a partly filled band or bent bands, so that the shift depends on where it's read."], "structures": {"about": "Cartesian positions in Å, both relaxed in r²SCAN. The doped one has the lowest site at the interface, and began from PET-MAD's relaxed structure. Atoms count from 1.", "cell": [[6.668, 0.0, 0.0], [0.0, 9.4299, 0.0], [0.0, 0.0, 55.6069]], "boundary_z": 26.69, "clean": ["Si -0.008 0.008 0.714", "Si 2.214 3.151 0.714", "Si 4.436 6.295 0.714", "Si 4.455 8.639 0.714", "Si 0.010 2.352 0.714", "Si 2.232 5.495 0.714", "Si 1.113 8.643 2.623", "Si 3.336 2.357 2.623", "Si 5.559 5.500 2.623", "Si 3.331 0.003 2.623", "Si 5.554 3.147 2.623", "Si 1.109 6.290 2.623", "Si 4.445 8.645 4.545", "Si -0.001 2.358 4.545", "Si 2.222 5.502 4.545", "Si -0.001 0.001 4.545", "Si 2.222 3.145 4.545", "Si 4.444 6.288 4.545", "Si 3.334 0.001 6.469", "Si 5.557 3.144 6.469", "Si 1.111 6.287 6.470", "Si 1.111 8.645 6.469", "Si 3.333 2.359 6.469", "Si 5.556 5.502 6.469", "Si -0.001 0.000 8.394", "Si 2.222 3.144 8.394", "Si 4.445 6.287 8.394", "Si 4.444 8.645 8.394", "Si -0.001 2.358 8.394", "Si 2.222 5.501 8.394", "Si 1.110 8.644 10.318", "Si 3.333 2.358 10.318", "Si 5.556 5.501 10.318", "Si 3.333 0.000 10.319", "Si 5.556 3.143 10.319", "Si 1.111 6.287 10.319", "Si 4.444 8.644 12.243", "Si -0.001 2.357 12.243", "Si 2.222 5.501 12.243", "Si 0.000 0.000 12.243", "Si 2.223 3.144 12.243", "Si 4.445 6.287 12.243", "Si 3.333 0.000 14.168", "Si 5.556 3.143 14.168", "Si 1.110 6.286 14.168", "Si 1.110 8.644 14.168", "Si 3.332 2.357 14.168", "Si 5.555 5.501 14.168", "Si -0.001 0.000 16.092", "Si 2.222 3.143 16.092", "Si 4.445 6.287 16.092", "Si 4.444 8.644 16.092", "Si -0.001 2.357 16.092", "Si 2.222 5.501 16.092", "Si 1.110 8.644 18.017", "Si 3.333 2.357 18.017", "Si 5.555 5.500 18.017", "Si 3.333 0.000 18.017", "Si 5.556 3.143 18.016", "Si 1.111 6.286 18.017", "Si 4.444 8.644 19.941", "Si -0.001 2.357 19.941", "Si 2.221 5.500 19.941", "Si -0.001 -0.001 19.941", "Si 2.222 3.143 19.941", "Si 4.444 6.286 19.941", "Si 3.334 0.000 21.865", "Si 5.556 3.143 21.866", "Si 1.110 6.287 21.866", "Si 1.111 8.644 21.865", "Si 3.334 2.357 21.865", "Si 5.556 5.500 21.865", "Si -0.004 0.001 23.787", "Si 2.219 3.144 23.787", "Si 4.442 6.288 23.787", "Si 4.447 8.641 23.787", "Si 0.001 2.354 23.787", "Si 2.224 5.498 23.788", "Si 1.119 8.637 25.697", "Si 3.342 2.350 25.696", "Si 5.565 5.492 25.696", "Si 3.324 0.006 25.696", "Si 5.546 3.148 25.696", "Si 1.101 6.293 25.696", "Ge 4.414 8.664 27.679", "Ge -0.031 2.378 27.678", "Ge 2.192 5.520 27.678", "Ge 0.029 -0.022 27.678", "Ge 2.251 3.121 27.678", "Ge 4.474 6.265 27.678", "Ge 3.356 -0.017 29.737", "Ge 5.579 3.126 29.737", "Ge 1.133 6.270 29.737", "Ge 1.086 8.660 29.737", "Ge 3.309 2.374 29.737", "Ge 5.531 5.516 29.737", "Ge 0.020 -0.015 31.788", "Ge 2.242 3.128 31.788", "Ge 4.465 6.271 31.787", "Ge 4.422 8.659 31.788", "Ge -0.024 2.372 31.788", "Ge 2.199 5.515 31.788", "Ge 1.089 8.659 33.836", "Ge 3.311 2.373 33.836", "Ge 5.534 5.515 33.836", "Ge 3.354 -0.014 33.837", "Ge 5.576 3.128 33.837", "Ge 1.131 6.272 33.836", "Ge 4.422 8.659 35.885", "Ge -0.023 2.372 35.886", "Ge 2.199 5.515 35.885", "Ge 0.019 -0.015 35.885", "Ge 2.242 3.128 35.885", "Ge 4.465 6.272 35.885", "Ge 3.354 -0.015 37.935", "Ge 5.577 3.128 37.935", "Ge 1.131 6.272 37.934", "Ge 1.089 8.659 37.934", "Ge 3.311 2.372 37.935", "Ge 5.533 5.516 37.934", "Ge 0.020 -0.015 39.984", "Ge 2.243 3.128 39.984", "Ge 4.465 6.272 39.984", "Ge 4.423 8.659 39.984", "Ge -0.023 2.372 39.984", "Ge 2.199 5.515 39.984", "Ge 1.089 8.659 42.033", "Ge 3.311 2.372 42.033", "Ge 5.534 5.515 42.033", "Ge 3.354 -0.015 42.033", "Ge 5.577 3.128 42.033", "Ge 1.131 6.272 42.033", "Ge 4.423 8.659 44.082", "Ge -0.022 2.372 44.082", "Ge 2.200 5.516 44.082", "Ge 0.021 -0.015 44.083", "Ge 2.243 3.128 44.082", "Ge 4.466 6.272 44.082", "Ge 3.355 -0.015 46.131", "Ge 5.578 3.128 46.132", "Ge 1.132 6.272 46.132", "Ge 1.090 8.659 46.132", "Ge 3.312 2.372 46.131", "Ge 5.534 5.515 46.131", "Ge 0.022 -0.014 48.181", "Ge 2.244 3.128 48.180", "Ge 4.466 6.272 48.180", "Ge 4.424 8.659 48.180", "Ge -0.021 2.373 48.180", "Ge 2.201 5.516 48.180", "Ge 1.091 8.659 50.229", "Ge 3.313 2.373 50.229", "Ge 5.535 5.516 50.229", "Ge 3.356 -0.015 50.229", "Ge 5.579 3.128 50.229", "Ge 1.133 6.271 50.229", "Ge 4.422 8.661 52.279", "Ge -0.023 2.374 52.279", "Ge 2.199 5.518 52.279", "Ge 0.024 -0.016 52.279", "Ge 2.247 3.127 52.279", "Ge 4.469 6.270 52.279", "Ge 3.365 -0.020 54.339", "Ge 5.587 3.122 54.339", "Ge 1.142 6.266 54.339", "Ge 1.082 8.665 54.339", "Ge 3.305 2.379 54.339", "Ge 5.527 5.522 54.339"], "doped": ["Si -0.014 0.009 0.700", "Si 2.209 3.152 0.699", "Si 4.432 6.296 0.699", "Si 4.451 8.639 0.700", "Si 0.006 2.352 0.699", "Si 2.228 5.496 0.699", "Si 1.110 8.643 2.606", "Si 3.333 2.357 2.606", "Si 5.555 5.500 2.606", "Si 3.327 0.004 2.606", "Si 5.549 3.147 2.606", "Si 1.104 6.290 2.606", "Si 4.442 8.645 4.526", "Si -0.004 2.358 4.526", "Si 2.219 5.501 4.526", "Si -0.004 0.002 4.527", "Si 2.218 3.145 4.527", "Si 4.441 6.288 4.527", "Si 3.330 0.001 6.449", "Si 5.553 3.144 6.449", "Si 1.107 6.287 6.449", "Si 1.107 8.645 6.449", "Si 3.330 2.358 6.449", "Si 5.553 5.501 6.449", "Si -0.004 0.001 8.372", "Si 2.218 3.144 8.372", "Si 4.441 6.287 8.372", "Si 4.441 8.644 8.371", "Si -0.004 2.358 8.372", "Si 2.219 5.501 8.372", "Si 1.107 8.644 10.295", "Si 3.330 2.357 10.295", "Si 5.553 5.501 10.295", "Si 3.330 0.000 10.294", "Si 5.553 3.144 10.295", "Si 1.107 6.287 10.295", "Si 4.441 8.644 12.216", "Si -0.004 2.357 12.218", "Si 2.219 5.501 12.218", "Si -0.004 0.000 12.218", "Si 2.219 3.143 12.218", "Si 4.441 6.287 12.218", "Si 3.330 0.000 14.138", "Si 5.553 3.143 14.142", "Si 1.107 6.286 14.142", "Si 1.108 8.643 14.140", "Si 3.330 2.357 14.141", "Si 5.552 5.500 14.141", "Si -0.004 -0.001 16.063", "Si 2.219 3.143 16.065", "Si 4.441 6.286 16.065", "Si 4.442 8.643 16.060", "Si -0.004 2.357 16.065", "Si 2.218 5.500 16.065", "Si 1.108 8.643 17.986", "Si 3.330 2.357 17.988", "Si 5.553 5.499 17.988", "Si 3.330 0.000 17.981", "Si 5.553 3.142 17.989", "Si 1.107 6.286 17.989", "Si 4.442 8.643 19.900", "Si -0.004 2.356 19.913", "Si 2.218 5.500 19.913", "Si -0.004 -0.001 19.909", "Si 2.219 3.143 19.913", "Si 4.441 6.285 19.911", "Si 3.330 0.000 21.818", "Si 5.552 3.142 21.837", "Si 1.106 6.286 21.837", "Si 1.110 8.642 21.832", "Si 3.330 2.356 21.836", "Si 5.553 5.498 21.836", "Si -0.009 0.000 23.751", "Si 2.215 3.144 23.760", "Si 4.438 6.288 23.756", "Si 4.445 8.641 23.730", "Si 0.000 2.351 23.758", "Si 2.221 5.497 23.758", "Si 1.124 8.646 25.659", "Si 3.338 2.344 25.667", "Si 5.565 5.487 25.663", "Si 3.333 -0.003 25.634", "Si 5.543 3.144 25.669", "Si 1.096 6.301 25.664", "Ge 4.339 8.704 27.660", "Ge -0.033 2.366 27.653", "Ge 2.192 5.533 27.652", "Ge -0.003 -0.048 27.645", "Ge 2.258 3.119 27.665", "Ge 4.478 6.297 27.633", "Zn 3.387 -0.054 29.713", "Ge 5.560 3.125 29.710", "Ge 1.136 6.293 29.710", "Ge 1.089 8.697 29.707", "Ge 3.294 2.329 29.711", "Ge 5.508 5.542 29.709", "Ge -0.011 -0.040 31.758", "Ge 2.252 3.125 31.750", "Ge 4.470 6.307 31.777", "Ge 4.340 8.706 31.767", "Ge -0.025 2.364 31.759", "Ge 2.200 5.529 31.763", "Ge 1.088 8.680 33.819", "Ge 3.302 2.365 33.815", "Ge 5.531 5.512 33.820", "Ge 3.374 -0.032 33.862", "Ge 5.573 3.120 33.812", "Ge 1.126 6.286 33.816", "Ge 4.420 8.662 35.916", "Ge -0.027 2.374 35.870", "Ge 2.195 5.522 35.868", "Ge 0.018 -0.016 35.878", "Ge 2.240 3.132 35.867", "Ge 4.464 6.272 35.872", "Ge 3.352 -0.011 37.954", "Ge 5.574 3.128 37.923", "Ge 1.129 6.275 37.922", "Ge 1.088 8.664 37.931", "Ge 3.306 2.378 37.923", "Ge 5.531 5.517 37.924", "Ge 0.018 -0.012 39.980", "Ge 2.240 3.133 39.974", "Ge 4.463 6.274 39.975", "Ge 4.421 8.662 39.995", "Ge -0.026 2.376 39.975", "Ge 2.196 5.521 39.975", "Ge 1.087 8.664 42.029", "Ge 3.308 2.377 42.025", "Ge 5.531 5.519 42.025", "Ge 3.352 -0.011 42.038", "Ge 5.575 3.132 42.025", "Ge 1.129 6.276 42.025", "Ge 4.421 8.663 44.083", "Ge -0.025 2.377 44.075", "Ge 2.197 5.520 44.075", "Ge 0.018 -0.011 44.078", "Ge 2.241 3.133 44.074", "Ge 4.464 6.275 44.075", "Ge 3.352 -0.011 46.129", "Ge 5.575 3.132 46.123", "Ge 1.130 6.276 46.124", "Ge 1.087 8.663 46.126", "Ge 3.309 2.377 46.124", "Ge 5.532 5.520 46.124", "Ge 0.018 -0.011 48.173", "Ge 2.240 3.132 48.172", "Ge 4.463 6.276 48.172", "Ge 4.421 8.663 48.176", "Ge -0.025 2.376 48.172", "Ge 2.198 5.520 48.172", "Ge 1.086 8.663 50.221", "Ge 3.309 2.376 50.219", "Ge 5.532 5.519 50.219", "Ge 3.352 -0.012 50.222", "Ge 5.574 3.131 50.219", "Ge 1.129 6.275 50.219", "Ge 4.419 8.664 52.270", "Ge -0.027 2.377 52.268", "Ge 2.196 5.521 52.268", "Ge 0.020 -0.013 52.269", "Ge 2.242 3.130 52.268", "Ge 4.465 6.273 52.269", "Ge 3.360 -0.018 54.327", "Ge 5.582 3.125 54.326", "Ge 1.137 6.268 54.326", "Ge 1.078 8.667 54.326", "Ge 3.301 2.381 54.326", "Ge 5.523 5.524 54.326"]}, "notes_on_the_results": {"warnings": ["In r²SCAN Zn lies lower inside Ge than on any site that was found at the interface."]}, "run_times": ["r²SCAN relaxation in our DFT code, 22 runs (168 to 169 atoms): 146 to 813 s each on 16 vCPUs (AMD EPYC, Intel Xeon).", "search of the dopant's sites with the learned potential PET-MAD (168 atoms): 341 s on 16 vCPUs (Intel Xeon).", "r²SCAN single point in our DFT code, 18 runs (2 to 168 atoms): 4 to 1,754 s each on 16 vCPUs (AMD EPYC, Intel Xeon).", "r²SCAN single point in our DFT code, 13 runs (168 to 336 atoms): 188 to 669 s each on 32 vCPUs (AMD EPYC).", "HSE06 single point in our DFT code, 4 runs (168 atoms): 203 to 295 s each on 60 vCPUs (AMD EPYC, Intel Xeon).", "HSE06 single point in our DFT code, 2 runs (2 atoms): 7 to 10 s each on 16 vCPUs (AMD EPYC).", "HSE06 single point in our DFT code, 4 runs (168 atoms): 91 to 163 s each on 32 vCPUs (AMD EPYC).", "r²SCAN relaxation in our DFT code, 4 runs (336 atoms): 156 to 349 s each on 32 vCPUs (AMD EPYC).", "r²SCAN band edges of a bulk crystal in our DFT code, 4 runs (2 atoms): 4 to 11 s each on 16 vCPUs (AMD EPYC).", "HSE06 band edges of a bulk crystal in our DFT code, 2 runs (2 atoms): 6 to 9 s each on 16 vCPUs (AMD EPYC)."]}